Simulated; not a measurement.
{"formula": "Li2BeSiS4", "space_group": "I-4", "property": "electric field gradients and quadrupole couplings", "method": {"name": "r²SCAN", "program": "dft", "known_error": "In our tests on 74 crystals, 83 quadrupole couplings of various elements lay typically 10% from the measured ones, and within 25% four times in five, though small ones can be far off."}, "notes": ["The gradients are for atoms at rest. Vzz is the tensor's principal value of largest size. A coupling is the size of eQVzz/h, for the isotope's tabulated quadrupole moment Q (Stone, IAEA, INDC(NDS)-0833, 2021). A site's number counts its element's sites in the structure's order.", "The remaining notes are on the crystal's structure and ground state.", "The gap in r²SCAN is typically 20 to 30% too narrow, by our tests."], "structure": {"cell": {"a": 5.488, "c": 9.454}, "sites": [["Li", "2a", 0, 0, 0], ["Li", "2c", 0, 0.5, 0.25], ["Be", "2b", 0, 0, 0.5], ["Si", "2d", 0, 0.5, 0.75], ["S", "8g", 0.2033, 0.2516, 0.6226]], "relaxed_in": "r²SCAN", "starting_structure": "a calculated one from the Alexandria database"}, "values": {"sites": {"Li1": {"Vzz_1e21_V_per_m2": 0.086, "asymmetry": 0.0, "Vzz_axis": "along c", "isotope": "7Li", "quadrupole_coupling_size_MHz": 0.083, "highest_NQR_line_MHz": 0.042}, "Li2": {"Vzz_1e21_V_per_m2": 0.127, "asymmetry": 0.0, "Vzz_axis": "along c", "isotope": "7Li", "quadrupole_coupling_size_MHz": 0.123, "highest_NQR_line_MHz": 0.061}, "Be": {"Vzz_1e21_V_per_m2": 0.016, "asymmetry": 0.0, "isotope": "9Be", "quadrupole_coupling_size_MHz": 0.021, "highest_NQR_line_MHz": 0.01}, "Si": {"Vzz_1e21_V_per_m2": 0.158, "asymmetry": 0.0}, "S": {"Vzz_1e21_V_per_m2": 11.6, "asymmetry": 0.44, "isotope": "33S", "quadrupole_coupling_size_MHz": 19.4, "highest_NQR_line_MHz": 10.0}}}, "ground_state": {"method": "r²SCAN", "program": "dft", "energy_above_hull_meV_per_atom": 0, "magnetic_order": "none"}, "run_times": {"this_property": ["r²SCAN single point with electric field gradients (8 atoms, 245 k-points): 4 s on 4 vCPUs (AMD EPYC)."]}}